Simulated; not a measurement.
{"formula": "C7H14ClNS2Sn", "space_group": "P-1", "property": "refractive index and optical absorption", "method": {"name": "r²SCAN+rVV10 by independent particles, moved to HSE06's gap, without excitons, local fields, phonons or spin–orbit coupling", "program": "dft", "known_error": "In our tests on three crystals of molecules or rare-gas atoms the refractive index was 6 to 9% too high, partly because their relaxed cells are denser than the measured ones."}, "notes": ["Local fields, which are strong in a molecule or a molecular ion, would lower the index most along its bonds, and can halve the birefringence.", "The onsets rest on HSE06's gap, which is too narrow in such crystals, and leave out excitons, which lower a real edge and so take back much of that error, or reverse it. In our two tests, that gap lay 0.3 and 0.4 eV above the measured edge of absorption.", "Coordinates of k are in the reciprocal axes of the conventional cell.", "The remaining notes are on the crystal's structure and ground state.", "In a crystal of molecules, the gap in r²SCAN+rVV10 was typically 35 to 45% narrower than by G₀W₀ in our tests."], "structure": {"cell": {"a": 6.241, "b": 9.772, "c": 10.087, "alpha": 83.88, "beta": 72.59, "gamma": 75.22}, "sites": [["N", "2i", 0.2517, 0.144, 0.1234], ["H", "2i", 0.0245, 0.9045, 0.9253], ["H", "2i", 0.1076, 0.0314, 0.6659], ["H", "2i", 0.0369, 0.5303, 0.8589], ["H", "2i", 0.077, 0.1231, 0.4616], ["H", "2i", 0.0873, 0.7466, 0.3138], ["H", "2i", 0.1788, 0.8458, 0.6835], ["H", "2i", 0.1266, 0.6179, 0.4504], ["H", "2i", 0.1845, 0.9458, 0.1099], ["H", "2i", 0.1417, 0.6023, 0.6869], ["H", "2i", 0.1358, 0.5643, 0.2845], ["H", "2i", 0.2305, 0.2774, 0.2791], ["H", "2i", 0.2401, 0.6387, 0.826], ["H", "2i", 0.2603, 0.9698, 0.3753], ["H", "2i", 0.4746, 0.1338, 0.247], ["Sn", "2i", 0.4611, 0.3784, 0.7341], ["C", "2i", 0.0357, 0.9394, 0.7044], ["C", "2i", 0.089, 0.0537, 0.1408], ["C", "2i", 0.1499, 0.0737, 0.3611], ["C", "2i", 0.1838, 0.5611, 0.7828], ["C", "2i", 0.1763, 0.6404, 0.339], ["C", "2i", 0.29, 0.165, 0.2561], ["C", "2i", 0.3393, 0.2099, 0.0064], ["S", "2i", 0.2947, 0.1736, 0.8528], ["S", "2i", 0.4946, 0.332, 0.0018], ["Cl", "2i", 0.4195, 0.3114, 0.5131]], "relaxed_in": "r²SCAN+rVV10", "starting_structure": "a measured one from the Crystallography Open Database"}, "values": {"refractive_index_at_long_wavelengths": 1.8, "electronic_permittivity": 3.23, "refractive_index_at_589_nm": 1.84, "refractive_index_at_589_nm_by_polarisation": {"at 50° from a": 1.71, "at 36° from c": 1.88, "at 52° from b": 1.91}, "birefringence_at_long_wavelengths": 0.176, "birefringence_at_589_nm": 0.201, "abbe_number": 27, "onset_of_direct_absorption_at_1_per_μm_eV": 4.64, "onset_above_band_gap_eV": 0.09, "onset_of_direct_absorption_at_10_per_μm_eV": 4.69, "direct_absorption_at_589_nm_per_μm": 0, "efficiency_of_an_ideal_solar_cell_0.5_μm_thick_by_direct_absorption_percent": 0.0}, "ground_state": {"method": "r²SCAN+rVV10", "program": "dft", "energy_above_hull_meV_per_atom": 161, "magnetic_order": "none"}, "notes_on_the_results": {"notes": ["Every transition is moved up by 0.82 eV, which makes the least direct gap 4.55 eV, as in HSE06. That is also its band gap.", "The transition across r²SCAN+rVV10's least direct gap, at the zone-boundary point k = (0.5, 0.5, 0.5), is forbidden or nearly so: its Kane energy 2|p|²/m is under 0.01 eV. The first transition at that point whose mean Kane energy is 1 eV or more lies 0.43 eV higher.", "Some polarisation reaches 1 per μm at 4.62 eV, and at 5.03 eV all of them do, a spread of 0.41 eV. The first polarisation lies at 43° from b and the last at 50° from a, 78° apart.", "Up to 12 eV, the mean ε₂, smoothed by 0.1 eV, has peaks of 3.2 at 5.2 eV, 3.2 at 7.3 eV, 3.5 at 8.7 eV and 3.1 at 11.3 eV.", "The remaining notes are on the crystal's structure and ground state.", "Its volume ends 8% smaller than in the measured structure from which it began. The calculation leaves out thermal and zero-point expansion."]}, "run_times": {"this_property": ["HSE06 single point with band energies (52 atoms, 12 k-points, bands at 6 k-points): 51 s on 16 vCPUs (Intel Xeon).", "r²SCAN+rVV10 single point with independent-particle optics (52 atoms, 40 k-points, 213 bands, k·p interpolation between the k-points): 2.0 min on 16 vCPUs (Intel Xeon).", "r²SCAN+rVV10 single point with independent-particle optics (52 atoms, 40 k-points, 1 k-point for the optics, 81 empty bands): 21 s on 16 vCPUs (AMD EPYC).", "Together these used 51 vCPU-minutes."]}}